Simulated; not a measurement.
{"formula": "Zr5P2Te4", "space_group": "R-3m", "property": "Bader charges", "method": {"name": "r²SCAN+rVV10, with Bader's analysis of the density", "program": "our DFT code", "known_error": "In our tests on over 100 crystals, our DFT code's and VASP's mean charges of an element differed by 0.01 e in the median, and by about 0.3 e at most, in perchlorates, where our DFT code's match a calculation with all the electrons."}, "notes": ["Sites are numbered by element in the order of the structure's list, and are given only where an element's atoms differ by 0.05 e or more.", "A Bader charge is not an oxidation state: in a salt it's usually smaller, and in an alloy it also counts how the atoms share the space.", "Our own script averages the atoms' charges, and gives any maximum of the density on a bond between two like atoms of a non-metal or metalloid to those atoms.", "Electrons between the atoms, as in an electride, count as an atom's unless the density has a maximum there.", "The values leave out spin–orbit coupling."], "structure": {"cell": {"a": 3.816, "c": 61.576}, "sites": [["Zr", "3a", 0, 0, 0], ["Zr", "6c", 0, 0, 0.0639], ["Zr", "6c", 0, 0, 0.4425], ["P", "6c", 0, 0, 0.2473], ["Te", "6c", 0, 0, 0.1399], ["Te", "6c", 0, 0, 0.3643]], "relaxed_in": "r²SCAN+rVV10", "starting_structure": "a calculated one from the Materials Project"}, "values": {"mean_charges_e": {"Zr": 1.58, "P": -1.89, "Te": -1.03}, "charges_of_unlike_sites_e": {"Zr1": 1.4, "Zr2": 1.58, "Zr3": 1.68, "Te1": -0.77, "Te2": -1.29}, "mean_basin_volumes_Å3": {"Zr": 14.9, "P": 24.0, "Te": 34.2}}, "ground_state": {"method": "r²SCAN+rVV10", "program": "our DFT code", "energy_above_hull_meV_per_atom": 26, "magnetic_order": "none"}, "run_times": {"this_property": ["Our DFT code, r²SCAN+rVV10 single point with Bader charges (11 atoms, 338 k-points): 14 s on 16 vCPUs (AMD EPYC)."]}}